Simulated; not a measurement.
{"material": "Si/Si₀.₂₅Ge₀.₇₅ on Si(001)", "family": "junctions of silicon, germanium and tin", "design": {"substrate": "Si", "face": "001", "first": "Si", "second": "Si0.25Ge0.75"}, "junction": "Si/Si₀.₂₅Ge₀.₇₅ on Si(001)", "substrate": "Si", "face": "001", "method": "VASP. Each layer is strained to the substrate's lattice and relaxed in r²SCAN+rVV10. Its band edges are HSE06's, plus the shift that spin–orbit coupling gives the valence edge in r²SCAN. A superlattice of the two, relaxed in r²SCAN, lines them up. An alloy's conduction edge is the centre of its lowest unfolded valley. Its valence edge comes from the centre of its cell's three top levels, split again by the standard three-band formula, with its parents' calculated splitting under this strain and the cell's own strength of spin–orbit coupling.", "check_against_measurements": {"summary": "Against 19 measured junctions on (001), the barrier for holes missed by 0.10 eV on average, which passed narrowly. Most were measured by only one laboratory each, 17 have pure silicon as one side, and only three differ in tin, by up to 10%. The four barriers for electrons all join silicon to alloys with at most 35% germanium, so those in germanium-rich or tin alloys are unchecked, as are junctions of germanium with its tin alloys, the (110) face and the gaps.", "properties": {"barrier for holes": {"bar": "met", "least_change_taken_as_resolved": "0.2 eV"}, "barrier for electrons": {"bar": "missed, with only four measured junctions against the six needed, though those were 0.05 eV off on average", "least_change_taken_as_resolved": "0.2 eV"}}}, "limits": "The atoms are at rest and the interfaces abrupt. Each layer is taken as coherent and uniform, whether or not it could be grown so. This method's gaps are mostly too small, by up to about 0.3 eV in cubic III–V compounds, 0.5 in cubic II–VI ones and 0.9 in ZnO, so it can close a narrow gap that is really open. Against the centre of the top levels in cells of 256 atoms, in r²SCAN without spin–orbit coupling, an alloy's valence edge was mostly within 0.04 eV, but up to 0.12 too low in alloys of very unlike anions, whose highest, partly localised level lay up to 0.18 above it. The small cell also mixes the valleys, so the conduction edge can lie 0.3 eV above the cell's lowest level, and is then uncertain by about 0.1.", "definition": "A barrier is the step in energy that a carrier meets in passing from the first layer into the second, as the mean of the superlattice's two interfaces. For electrons it is the second layer's conduction edge less the first's, and for holes the first layer's valence edge less the second's.", "barriers_eV": {"HSE06": {"electrons": 0.272, "holes": -0.723}, "HSE06 with spin–orbit coupling": {"electrons": 0.272, "holes": -0.787}}, "alignment_as_calculated": "of type II, with electrons in the first layer and holes in the second, whose edges lie 0.34 eV apart", "first_layer": {"material": "Si", "cell": "four atoms", "unstrained_a_by_Vegards_law_A": 5.432, "mean_strain_in_plane_percent": 0.0, "strain_along_growth_axis_percent": 0.0, "mean_tensile_stress_in_plane_GPa": 0.0, "mean_bond_lengths_A": {"Si–Si": 2.352}, "band_gap_eV": {"HSE06": 1.138, "HSE06 with spin–orbit coupling": 1.123}, "HSE06_valleys_above_conduction_edge_eV": {"Δ": [-0.0, -0.0, 0.0], "X": [0.15, 0.15, 0.15], "L": [1.1, 1.1, 1.1, 1.1], "Γ": [2.18]}, "r2SCAN_splitting_of_top_two_valence_bands_eV": 0.0, "structure_before_relaxing": {"cell_A": [[3.841, 0.0, 0.0], [0.0, 3.841, 0.0], [0.0, 0.0, 5.432]], "symbols": ["Si", "Si", "Si", "Si"], "positions_A": [[0.0, 0.0, 0.679], [1.92, 0.0, 2.037], [1.92, 1.92, 3.395], [0.0, 1.92, 4.753]]}, "structure_after_relaxing": {"cell_A": [[3.841, 0.0, 0.0], [0.0, 3.841, 0.0], [0.0, 0.0, 5.432]], "symbols": ["Si", "Si", "Si", "Si"], "positions_A": [[0.0, 0.0, 0.679], [1.92, 0.0, 2.037], [1.92, 1.92, 3.395], [0.0, 1.92, 4.753]]}}, "second_layer": {"material": "Si0.25Ge0.75", "cell": "one special quasirandom structure of 32 atoms", "unstrained_a_by_Vegards_law_A": 5.596, "mean_strain_in_plane_percent": -2.93, "strain_along_growth_axis_percent": 1.95, "mean_tensile_stress_in_plane_GPa": -4.8, "mean_bond_lengths_A": {"Ge–Ge": 2.411, "Si–Ge": 2.374, "Si–Si": 2.339}, "band_gap_eV": {"HSE06": 0.687, "HSE06 with spin–orbit coupling": 0.608}, "HSE06_valleys_above_conduction_edge_eV": {"Δ": [0.0, 0.0, 0.44], "X": [0.15, 0.14, 0.52], "L": [0.36, 0.37, 0.36, 0.37], "Γ": [1.23]}, "splitting_of_top_two_valence_bands_from_its_parents_under_this_strain_eV": 0.127, "small_cells_own_highest_level_above_the_valence_edge_eV": -0.001, "structure_before_relaxing": {"cell_A": [[7.682, 0.0, 0.0], [0.0, 7.682, 0.0], [0.0, 0.0, 11.509]], "symbols": ["Ge", "Ge", "Ge", "Ge", "Si", "Ge", "Ge", "Ge", "Ge", "Ge", "Ge", "Ge", "Si", "Si", "Ge", "Ge", "Ge", "Ge", "Ge", "Si", "Ge", "Ge", "Ge", "Ge", "Ge", "Ge", "Si", "Ge", "Si", "Ge", "Si", "Si"], "positions_A": [[0.0, 0.0, 0.719], [1.92, 0.0, 2.158], [1.92, 1.92, 3.597], [0.0, 1.92, 5.035], [0.0, 0.0, 6.474], [1.92, 0.0, 7.913], [1.92, 1.92, 9.351], [0.0, 1.92, 10.79], [0.0, 3.841, 0.719], [1.92, 3.841, 2.158], [1.92, 5.762, 3.597], [0.0, 5.762, 5.035], [0.0, 3.841, 6.474], [1.92, 3.841, 7.913], [1.92, 5.762, 9.351], [0.0, 5.762, 10.79], [3.841, 0.0, 0.719], [5.762, 0.0, 2.158], [5.762, 1.92, 3.597], [3.841, 1.92, 5.035], [3.841, 0.0, 6.474], [5.762, 0.0, 7.913], [5.762, 1.92, 9.351], [3.841, 1.92, 10.79], [3.841, 3.841, 0.719], [5.762, 3.841, 2.158], [5.762, 5.762, 3.597], [3.841, 5.762, 5.035], [3.841, 3.841, 6.474], [5.762, 3.841, 7.913], [5.762, 5.762, 9.351], [3.841, 5.762, 10.79]]}, "structure_after_relaxing": {"cell_A": [[7.682, 0.0, 0.0], [0.0, 7.682, 0.0], [0.0, 0.0, 11.411]], "symbols": ["Ge", "Ge", "Ge", "Ge", "Si", "Ge", "Ge", "Ge", "Ge", "Ge", "Ge", "Ge", "Si", "Si", "Ge", "Ge", "Ge", "Ge", "Ge", "Si", "Ge", "Ge", "Ge", "Ge", "Ge", "Ge", "Si", "Ge", "Si", "Ge", "Si", "Si"], "positions_A": [[-0.003, -0.003, 0.714], [1.929, -0.002, 2.145], [1.946, 1.925, 3.602], [-0.001, 1.924, 5.05], [-0.009, -0.013, 6.425], [1.902, -0.006, 7.817], [1.918, 1.951, 9.229], [0.001, 1.928, 10.69], [-0.007, 3.845, 0.718], [1.924, 3.844, 2.139], [1.915, 5.759, 3.582], [-0.024, 5.757, 5.019], [0.015, 3.854, 6.445], [1.927, 3.848, 7.796], [1.948, 5.731, 9.248], [-0.021, 5.755, 10.663], [3.846, -0.034, 0.686], [5.754, -0.025, 2.174], [5.736, 1.929, 3.606], [3.843, 1.949, 5.025], [3.849, 0.016, 6.395], [5.779, -0.03, 7.846], [5.764, 1.924, 9.252], [3.841, 1.924, 10.687], [3.85, 3.875, 0.692], [5.759, 3.867, 2.168], [5.766, 5.754, 3.587], [3.863, 5.73, 4.994], [3.824, 3.826, 6.419], [5.754, 3.868, 7.824], [5.736, 5.755, 9.27], [3.862, 5.757, 10.66]]}}, "superlattice_before_relaxing": {"cell_A": [[7.682, 0.0, 0.0], [0.0, 7.682, 0.0], [0.0, 0.0, 33.412]], "symbols": ["Si", "Si", "Si", "Si", "Si", "Si", "Si", "Si", "Si", "Si", "Si", "Si", "Si", "Si", "Si", "Si", "Si", "Si", "Si", "Si", "Si", "Si", "Si", "Si", "Si", "Si", "Si", "Si", "Si", "Si", "Si", "Si", "Si", "Si", "Si", "Si", "Si", "Si", "Si", "Si", "Si", "Si", "Si", "Si", "Si", "Si", "Si", "Si", "Ge", "Ge", "Ge", "Ge", "Si", "Ge", "Ge", "Ge", "Ge", "Ge", "Ge", "Ge", "Si", "Si", "Ge", "Ge", "Ge", "Ge", "Ge", "Si", "Ge", "Ge", "Ge", "Ge", "Ge", "Ge", "Si", "Ge", "Si", "Ge", "Si", "Si", "Ge", "Ge", "Ge", "Ge", "Ge", "Ge", "Ge", "Ge", "Ge", "Ge", "Ge", "Si", "Ge", "Ge", "Si", "Ge"], "positions_A": [[0.0, 0.0, 0.679], [1.92, 0.0, 2.037], [1.92, 1.92, 3.395], [0.0, 1.92, 4.753], [0.0, 0.0, 6.111], [1.92, 0.0, 7.469], [1.92, 1.92, 8.827], [0.0, 1.92, 10.185], [0.0, 0.0, 11.543], [1.92, 0.0, 12.901], [1.92, 1.92, 14.259], [0.0, 1.92, 15.617], [0.0, 3.841, 0.679], [1.92, 3.841, 2.037], [1.92, 5.762, 3.395], [0.0, 5.762, 4.753], [0.0, 3.841, 6.111], [1.92, 3.841, 7.469], [1.92, 5.762, 8.827], [0.0, 5.762, 10.185], [0.0, 3.841, 11.543], [1.92, 3.841, 12.901], [1.92, 5.762, 14.259], [0.0, 5.762, 15.617], [3.841, 0.0, 0.679], [5.762, 0.0, 2.037], [5.762, 1.92, 3.395], [3.841, 1.92, 4.753], [3.841, 0.0, 6.111], [5.762, 0.0, 7.469], [5.762, 1.92, 8.827], [3.841, 1.92, 10.185], [3.841, 0.0, 11.543], [5.762, 0.0, 12.901], [5.762, 1.92, 14.259], [3.841, 1.92, 15.617], [3.841, 3.841, 0.679], [5.762, 3.841, 2.037], [5.762, 5.762, 3.395], [3.841, 5.762, 4.753], [3.841, 3.841, 6.111], [5.762, 3.841, 7.469], [5.762, 5.762, 8.827], [3.841, 5.762, 10.185], [3.841, 3.841, 11.543], [5.762, 3.841, 12.901], [5.762, 5.762, 14.259], [3.841, 5.762, 15.617], [7.679, 7.679, 17.01], [1.929, 7.68, 18.441], [1.946, 1.925, 19.898], [7.681, 1.924, 21.346], [7.673, 7.669, 22.721], [1.902, 7.676, 24.113], [1.918, 1.951, 25.525], [0.001, 1.928, 26.986], [7.675, 3.845, 17.014], [1.924, 3.844, 18.435], [1.915, 5.759, 19.878], [7.658, 5.757, 21.315], [0.015, 3.854, 22.741], [1.927, 3.848, 24.092], [1.948, 5.731, 25.544], [7.661, 5.755, 26.959], [3.846, 7.648, 16.982], [5.754, 7.657, 18.47], [5.736, 1.929, 19.902], [3.843, 1.949, 21.321], [3.849, 0.016, 22.691], [5.779, 7.652, 24.142], [5.764, 1.924, 25.548], [3.841, 1.924, 26.983], [3.85, 3.875, 16.988], [5.759, 3.867, 18.464], [5.766, 5.754, 19.883], [3.863, 5.73, 21.29], [3.824, 3.826, 22.715], [5.754, 3.868, 24.12], [5.736, 5.755, 25.566], [3.862, 5.757, 26.956], [7.679, 7.679, 28.42], [1.929, 7.68, 29.852], [1.946, 1.925, 31.308], [7.681, 1.924, 32.757], [7.675, 3.845, 28.425], [1.924, 3.844, 29.846], [1.915, 5.759, 31.289], [7.658, 5.757, 32.726], [3.846, 7.648, 28.392], [5.754, 7.657, 29.881], [5.736, 1.929, 31.313], [3.843, 1.949, 32.732], [3.85, 3.875, 28.399], [5.759, 3.867, 29.874], [5.766, 5.754, 31.294], [3.863, 5.73, 32.701]]}, "superlattice_after_relaxing": {"cell_A": [[7.682, 0.0, 0.0], [0.0, 7.682, 0.0], [0.0, 0.0, 33.412]], "symbols": ["Si", "Si", "Si", "Si", "Si", "Si", "Si", "Si", "Si", "Si", "Si", "Si", "Si", "Si", "Si", "Si", "Si", "Si", "Si", "Si", "Si", "Si", "Si", "Si", "Si", "Si", "Si", "Si", "Si", "Si", "Si", "Si", "Si", "Si", "Si", "Si", "Si", "Si", "Si", "Si", "Si", "Si", "Si", "Si", "Si", "Si", "Si", "Si", "Ge", "Ge", "Ge", "Ge", "Si", "Ge", "Ge", "Ge", "Ge", "Ge", "Ge", "Ge", "Si", "Si", "Ge", "Ge", "Ge", "Ge", "Ge", "Si", "Ge", "Ge", "Ge", "Ge", "Ge", "Ge", "Si", "Ge", "Si", "Ge", "Si", "Si", "Ge", "Ge", "Ge", "Ge", "Ge", "Ge", "Ge", "Ge", "Ge", "Ge", "Ge", "Si", "Ge", "Ge", "Si", "Ge"], "positions_A": [[-0.004, -0.001, 0.715], [1.924, -0.001, 2.051], [1.92, 1.921, 3.406], [0.003, 1.921, 4.766], [0.001, -0.002, 6.117], [1.92, -0.001, 7.474], [1.92, 1.921, 8.827], [0.0, 1.921, 10.181], [0.001, 0.001, 11.535], [1.921, 0.002, 12.891], [1.922, 1.918, 14.253], [-0.008, 1.916, 15.591], [-0.005, 3.842, 0.712], [1.924, 3.842, 2.049], [1.925, 5.761, 3.407], [0.0, 5.762, 4.758], [0.001, 3.843, 6.117], [1.92, 3.842, 7.473], [1.92, 5.761, 8.828], [0.001, 5.761, 10.183], [0.001, 3.841, 11.537], [1.92, 3.84, 12.896], [1.919, 5.764, 14.247], [-0.001, 5.766, 15.598], [3.845, 0.021, 0.697], [5.758, 0.007, 2.06], [5.761, 1.921, 3.419], [3.838, 1.921, 4.767], [3.84, 0.0, 6.12], [5.762, -0.0, 7.473], [5.762, 1.921, 8.827], [3.841, 1.921, 10.181], [3.84, -0.0, 11.534], [5.761, -0.001, 12.886], [5.76, 1.919, 14.238], [3.849, 1.92, 15.597], [3.846, 3.82, 0.695], [5.758, 3.835, 2.059], [5.757, 5.761, 3.407], [3.841, 5.761, 4.767], [3.84, 3.841, 6.12], [5.762, 3.841, 7.472], [5.762, 5.761, 8.828], [3.84, 5.761, 10.182], [3.84, 3.841, 11.538], [5.762, 3.843, 12.889], [5.763, 5.763, 14.245], [3.842, 5.763, 15.592], [7.673, 7.687, 17.002], [1.924, 7.693, 18.443], [1.94, 1.926, 19.909], [7.68, 1.925, 21.358], [7.673, 7.665, 22.721], [1.903, 7.674, 24.11], [1.917, 1.953, 25.519], [0.002, 1.931, 26.986], [7.677, 3.837, 16.983], [1.917, 3.832, 18.432], [1.914, 5.758, 19.865], [7.659, 5.756, 21.31], [0.016, 3.857, 22.742], [1.928, 3.849, 24.088], [1.949, 5.729, 25.541], [7.661, 5.75, 26.957], [3.85, 7.681, 16.995], [5.758, 7.663, 18.478], [5.743, 1.933, 19.907], [3.844, 1.952, 21.32], [3.85, 0.015, 22.685], [5.779, 7.65, 24.14], [5.764, 1.925, 25.545], [3.839, 1.925, 26.978], [3.847, 3.843, 16.99], [5.766, 3.862, 18.454], [5.768, 5.75, 19.876], [3.863, 5.727, 21.281], [3.824, 3.826, 22.711], [5.753, 3.87, 24.116], [5.737, 5.753, 25.564], [3.863, 5.755, 26.949], [7.68, 7.677, 28.414], [1.93, 7.675, 29.846], [1.956, 1.919, 31.3], [7.683, 1.919, 32.728], [7.673, 3.846, 28.436], [1.932, 3.848, 29.852], [1.921, 5.763, 31.3], [7.652, 5.763, 32.723], [3.844, 7.644, 28.382], [5.752, 7.655, 29.866], [5.727, 1.917, 31.307], [3.841, 1.918, 32.741], [3.851, 3.878, 28.395], [5.75, 3.869, 29.884], [5.76, 5.766, 31.295], [3.87, 5.763, 32.723]]}, "run_times": ["r²SCAN+rVV10 relaxation of a strained layer in VASP, 2 runs (4 to 32 atoms): 43 to 2,574 s each on 16 vCPUs (AMD EPYC).", "r²SCAN and HSE06 levels of a strained layer in VASP, 2 runs (4 to 32 atoms): 32 to 2,176 s each on 16 vCPUs (AMD EPYC, Intel Xeon).", "r²SCAN levels of a strained layer, without and with spin–orbit coupling, in VASP, 2 runs (4 to 32 atoms): 29 to 1,353 s each on 16 vCPUs (AMD EPYC, Intel Xeon).", "r²SCAN relaxation of the superlattice in VASP (96 atoms): 744 s on 60 vCPUs (AMD EPYC)."]}